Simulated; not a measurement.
{"formula": "Ca2PuO6", "space_group": "Pnnm", "property": "effective masses", "method": {"name": "r²SCAN without spin–orbit coupling or phonons, as the bare bands' conductivity masses, averaged over each edge's carriers at 300 K", "program": "The DFT code and BoltzTraP2 26.3.1", "known_error": "We have no test on magnets or on bands as narrow as its electrons', whose masses depend strongly on the functional, and whose real carriers often hop as small polarons."}, "notes": ["A carrier's mass is the harmonic mean over directions.", "The distance to the next band is the least at one k-point, among the states within 0.1 eV of the edge.", "The masses are averaged over magnetic domains.", "The moments are held in their order, which a real crystal may have lost at 300 K. Another order, even of nearly the same energy, can halve or double a heavy mass.", "Values are capped at 50 mₑ. A heavier mass is only rough, and the interpolation's noise can make it far too light.", "In reality an actinide's 5f bands are much changed by spin–orbit coupling and by correlation, which are left out, so the figures for any edge that is made of them are only a rough guide.", "The remaining notes are on the crystal's structure and ground state.", "A partly filled 5f shell has several states in r²SCAN, and a calculation can end in one that is up to 0.1 eV per atom above the lowest, with another gap and another ranking of the magnetic orders.", "r²SCAN puts the filled 5f levels of plutonium too high and the empty ones too low, so the real gap may be much wider than r²SCAN's, as it was by 1.5 to 2 eV in our tests of three dioxides.", "The ground state's band edges weren't searched for again with spin–orbit coupling, so its gap with that may be too wide. The ground state's two gaps alone don't show whether spin–orbit coupling has inverted the bands.", "With spin–orbit coupling a gap in r²SCAN is usually too narrow, unless the bands are inverted, so it needn't be nearer the real one than the gap without.", "r²SCAN can choose the wrong magnetic order, or give one to a crystal that really has none."], "caution": "Some of these results are doubtful; see the notes after them.", "values": {"electron_mass_mₑ": "over 50", "electron_masses_by_direction_mₑ": {"along c": "over 50", "along a": "over 50", "along b": "over 50"}, "electron_density_of_states_mass_mₑ": 29, "effective_density_of_conduction_states_at_300_K_per_cm3": 4e+21, "distance_to_the_next_conduction_band_of_its_spin_eV": 0.0, "hole_mass_mₑ": 2.7, "hole_masses_by_direction_mₑ": {"along c": 1.9, "along a": 3.2, "along b": 3.5}, "hole_density_of_states_mass_mₑ": 2.5, "effective_density_of_valence_states_at_300_K_per_cm3": 9.9e+19, "distance_to_the_next_valence_band_of_its_spin_eV": 0.13}, "structure": {"cell": {"a": 5.543, "b": 5.785, "c": 9.101}, "sites": [["Ca", "4e", 0, 0, 0.2036], ["Pu", "2c", 0, 0.5, 0], ["O", "4g", 0.1738, 0.2112, 0], ["O", "8h", 0.1969, 0.6496, 0.1522]], "relaxed_in": "r²SCAN", "starting_structure": "a calculated one from the Alexandria database"}, "ground_state": {"method": "r²SCAN", "program": "dft", "energy_above_hull_meV_per_atom": 145, "magnetic_order": "antiferromagnetic", "kind_of_order_is_decided_in_this_method": false}, "notes_on_the_results": {"notes": ["Electrons: 160 mₑ along c, 340 along a and 340 along b, with a harmonic mean of 250. Their density-of-states mass, with all bands and valleys, is 29.3 mₑ. At the edge's own wavevector, the next band of its spin lies 0.02 eV higher. Among the states within 0.1 eV of the edge, that vertical distance falls to zero.", "The gap of these bands, 0.68 eV, is well under HSE06's, 2.43, so their edges may be other states than the real ones, or have other shapes.", "The magnetic cell is twice as large as the crystal's primitive cell. That folds the bands, so the next band can be the same one, brought from another wavevector.", "The remaining notes are on the crystal's structure and ground state.", "The ground state's moments on plutonium are the spins alone, without the orbital moments that spin–orbit coupling brings. The real moments on plutonium, and their order, may be quite different, or they may vanish.", "The magnetic order is undecided, since the lowest states are too close to rank with confidence.", "The gap depends on the order: in r²SCAN and on the same k-points, another state, with no net moment, has a gap that is 0.10 eV narrower."]}, "run_times": {"this_property": ["r²SCAN single point with band energies, 7 runs (36 atoms, 64 k-points, spin-polarised): from 2.2 min (bands at 33 k-points) to 11 min (bands at 223 k-points) on 16 vCPUs (Intel Xeon), summing to 37 min.", "BoltzTraP2, band interpolation and Boltzmann transport (36 atoms, 32 bands, 370 irreducible k-points): 8 s on 4 vCPUs (Intel Xeon).", "Together these used 9.8 vCPU-hours."]}}